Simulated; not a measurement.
{"formula": "C2H8I6N4S2", "space_group": "C2/c", "property": "relaxed structure and formation energy", "method": {"name": "r²SCAN+rVV10", "program": "dft", "known_error": "On molecular and organic crystals with hydrogen in our tests, none with a Hubbard U, it put 14 formation energies 0.1 eV per atom below their measured enthalpies, and made volumes 5% too small, on average. Its competing phases and elements may have used any of our builds. Put on one zero, their energies agreed within 0.13 meV per atom in nine of ten, but about one magnetic run in fifty ended in another state."}, "notes": ["The values with spin–orbit coupling rest on a further run, with no atom moved. All the others leave it out.", "The hull is built from a list of measured and predicted phases of these elements, in the same method. Most of those were relaxed by a learned potential and then loosely by DFT, which in a few left the potential's cell as it was.", "The formation energy leaves out zero-point energy, which matters with so much hydrogen, and in our tests those of compounds rich in N–H bonds lay 0.06 to 0.19 eV per atom below their measured enthalpies.", "The cohesive energy is relative to free atoms, and not to free molecules.", "An organic compound can lie far above the hull and still keep, since its bonds change only over high barriers.", "The groups are judged by their atoms' distances, and leave out bonds to metals.", "A label such as H1 counts that element's sites, in the structure's order.", "The formation energy is relative to graphite, H₂ molecules, N₂ molecules, orthorhombic S₈ and solid I₂.", "Our list of phases has no other structure of this formula, so none was compared.", "In a crystal of molecules, the gap in r²SCAN+rVV10 was typically 35 to 45% narrower than by G₀W₀ in our tests.", "With spin–orbit coupling a gap in r²SCAN+rVV10 is usually too narrow, so it needn't be nearer the real one than the gap without."], "caution": "Some of these results are doubtful; see the notes after them.", "structure": {"cell": {"a": 14.042, "b": 9.379, "c": 13.654, "beta": 106.71}, "sites": [["C", "8f", 0.1325, 0.231, 0.3421], ["H", "8f", 0.1296, 0.447, 0.3303], ["H", "8f", 0.1279, 0.3819, 0.4489], ["H", "8f", 0.1318, 0.0201, 0.3779], ["H", "8f", 0.1314, 0.1366, 0.4762], ["N", "8f", 0.1337, 0.3628, 0.3775], ["N", "8f", 0.1356, 0.1214, 0.4041], ["S", "8f", 0.1301, 0.2158, 0.2152], ["I", "8f", 0.0912, 0.3688, 0.633], ["I", "8f", 0.1186, 0.052, 0.6813], ["I", "8f", 0.1485, 0.2802, 0.9595]], "relaxed_in": "r²SCAN+rVV10", "before_relaxation": {"source": "a measured one from the Crystallography Open Database", "space_group": "C2/c", "cell": {"a": 14.019, "b": 9.329, "c": 13.596, "beta": 104.87}, "sites": [["C", "8f", 0.13, 0.2382, 0.3414], ["H", "8f", 0.121, 0.423, 0.339], ["H", "8f", 0.123, 0.387, 0.435], ["H", "8f", 0.128, 0.041, 0.379], ["H", "8f", 0.129, 0.14, 0.458], ["N", "8f", 0.125, 0.3685, 0.3722], ["N", "8f", 0.1325, 0.1322, 0.4034], ["S", "8f", 0.133, 0.219, 0.2153], ["I", "8f", 0.0914, 0.3638, 0.6324], ["I", "8f", 0.12, 0.0453, 0.6833], ["I", "8f", 0.1509, 0.275, 0.959]]}}, "values": {"formation_energy_eV_per_atom": -0.215, "energy_above_hull_meV_per_atom": 70, "cohesive_energy_eV_per_atom": 3.31, "band_gap_eV": 2.01, "gap_is_direct": false, "least_direct_gap_eV": 2.12, "density_g_per_cm3": 3.52, "volume_Å3_per_atom": 19.57, "magnetic_order": "none", "formation_energy_with_spin_orbit_eV_per_atom": -0.212, "band_gap_with_spin_orbit_eV": 1.89, "least_direct_gap_with_spin_orbit_eV": 1.96, "covalent_groups_of_non_metals_per_formula_unit": {"CH4I2N2S": 2, "I2": 1}, "dimensions_of_bonding": 0, "is_polar": false, "nearest_neighbours_Å": {"H–N": 1.01, "C–N": 1.32, "C–S": 1.73, "S–I": 2.55, "H–I": 2.71, "I–I": 2.8}, "neighbours": {"C": "2 N at 1.32 and 1.33 Å (120° apart) and 1 S at 1.73 Å", "H1": "1 N at 1.01 Å, facing 1 I at 3.11 Å (N–H···I 162°)", "H2 and H3": "1 N at 1.01 to 1.02 Å, facing 1 I at 2.71 to 2.72 Å (N–H···I 124 to 166°)", "H4": "1 N at 1.01 Å, facing 1 I at 2.97 Å (N–H···I 156°)", "N1 and N2": "2 H at 1.01 to 1.02 Å (118° apart) and 1 C at 1.32 to 1.33 Å", "S": "1 C at 1.73 Å and 1 I at 2.55 Å (C–S–I 104°)", "I1": "1 H at 2.71 Å (bonded to another atom) and 2 I at 3.04 and 3.34 Å (I–I–I 84°)", "I2": "1 S at 2.55 Å and 1 I at 3.04 Å (S–I–I 176°)", "I3": "2 I at 2.80 and 3.34 Å (177° apart)"}, "lowest_mixture_of_other_formulas": [{"formula": "NH4I3", "space_group": "Pnma", "share_of_atoms": 0.727, "formation_energy_eV_per_atom": -0.387, "structure_is_from": "the Materials Project"}, {"formula": "N2", "space_group": "P4_2/mnm", "share_of_atoms": 0.091, "formation_energy_eV_per_atom": -0.047, "structure_is_from": "the Materials Project"}, {"formula": "C", "share_of_atoms": 0.091}, {"formula": "S", "share_of_atoms": 0.091}], "energy_above_that_mixture_meV_per_atom": 70}, "measured": ["The calculation began from the structure of COD 7009872 (doi:10.1039/b004182n)."], "notes_on_the_results": {"notes": ["DFT reaches this structure both by itself and after a learned potential has taken the relaxation's first steps. No distortion of lower symmetry was looked for, except any that an order of spins or orbitals brings, so the crystal may be unstable against one.", "The strongest bonds, judged by their lengths, form separate CH₄N₂SI₂ and I₂ groups, and the shortest contact between those is H–I at 2.71 Å. That joins two of one kind of part, and not parts of different kinds. Between atoms other than H it is I–I at 3.34 Å.", "No moments survive from a start with parallel spins.", "The band gap is indirect, from the zone-boundary point k = (1, 0, 0) to the zone-boundary point k = (0.5, 0.5, 0). The least direct gap lies at a point near k = (0.24, 0.56, −0.07). Here k is in the reciprocal axes of the conventional cell.", "Its band edges weren't searched for again with spin–orbit coupling, so its gap with that may be too wide."]}, "run_times": {"relaxation_and_ground_state": ["The learned potential PET-MAD, first guess at the structure, which DFT may not use (44 atoms): 23 s on 4 vCPUs (AMD EPYC).", "r²SCAN+rVV10 single point, 3 runs (44 atoms): from 8 s (9 k-points) to 31 s (16 k-points, spin-polarised) on 16 vCPUs (Intel Xeon), summing to 64 s.", "r²SCAN+rVV10 relaxation, 3 runs (44 atoms): from 29 s (48 k-points, 2 steps) to 78 s (15 k-points, 16 steps) on 16 vCPUs (Intel Xeon), summing to 2.5 min.", "r²SCAN+rVV10 single point with band energies, 2 runs (44 atoms, 15 k-points): 32 s (bands at 30 k-points) and 40 s (bands at 58 k-points) on 16 vCPUs (Intel Xeon).", "r²SCAN+rVV10+SOC single point with band energies (44 atoms, 9 k-points, bands at 13 k-points): 54 s on 16 vCPUs (Intel Xeon).", "Together these used 91 vCPU-minutes."]}}